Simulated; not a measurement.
{"formula": "Rb2Yb2BiP", "space_group": "P4mm", "property": "relaxed structure and formation energy", "method": {"name": "r²SCAN+rVV10", "program": "dft", "known_error": "On compounds with a large volume per atom in our tests, it missed measured formation enthalpies by 0.06 eV per atom and volumes by 1.7% on average. Its competing phases and elements may have used any of our builds. Put on one zero, their energies agreed within 0.13 meV per atom in nine of ten, but about one magnetic run in fifty ended in another state."}, "notes": ["A learned potential took the relaxation's first steps, and DFT finished it. No distortion of lower symmetry was looked for, except any that an order of spins or orbitals brings, so the crystal may be unstable against one.", "The hull is built from a list of measured and predicted phases of these elements, in the same method. Most of those were relaxed by a learned potential and then loosely by DFT, which in a few left the potential's cell as it was.", "Without spin–orbit coupling, which lowers free atoms of Tl, Pb, Bi and Po, the cohesive energy is too high.", "A label such as Rb1 counts that element's sites, in the structure's order.", "The formation energy is relative to bcc Rb, fcc Yb, rhombohedral Bi and black P (measured enthalpies usually start from red P or else from white P, which lies higher).", "Our list of phases has no other structure of this formula, so none was compared.", "r²SCAN binds trivalent Yb too weakly, by about 0.6 eV for each Yb atom beyond its usual error, and divalent YbCl₂ by 0.4, in our tests against measurement.", "With spin–orbit coupling a gap in r²SCAN+rVV10 is usually too narrow, so it needn't be nearer the real one than the gap without."], "caution": "Some of these results are doubtful; see the notes after them.", "structure": {"cell": {"a": 5.118, "c": 8.317}, "sites": [["Rb", "1a", 0, 0, 0], ["Rb", "1b", 0.5, 0.5, 0.2588], ["Yb", "2c", 0.5, 0, 0.6557], ["Bi", "1a", 0, 0, 0.4319], ["P", "1b", 0.5, 0.5, 0.8097]], "relaxed_in": "r²SCAN+rVV10", "before_relaxation": {"source": "a calculated one from the Open Quantum Materials Database", "space_group": "P4mm", "cell": {"a": 5.213, "c": 8.357}, "sites": [["Rb", "1a", 0, 0, 0], ["Rb", "1b", 0.5, 0.5, 0.2687], ["Yb", "2c", 0.5, 0, 0.6581], ["Bi", "1a", 0, 0, 0.4352], ["P", "1b", 0.5, 0.5, 0.817]]}}, "values": {"formation_energy_eV_per_atom": -0.858, "energy_above_hull_meV_per_atom": 122, "cohesive_energy_eV_per_atom": 2.9, "band_gap_eV": 0.22, "gap_is_direct": true, "least_direct_gap_eV": 0.22, "density_g_per_cm3": 5.77, "volume_Å3_per_atom": 36.32, "magnetic_order": "none", "formation_energy_with_spin_orbit_eV_per_atom": -0.832, "band_gap_with_spin_orbit_eV": 0.0, "states_at_fermi_level_with_spin_orbit_per_eV_per_atom": null, "dimensions_of_bonding": 3, "is_polar": true, "nearest_neighbours_Å": {"Yb–P": 2.86, "Yb–Bi": 3.16, "Rb–Bi": 3.59, "Rb–P": 3.73}, "neighbours": {"Rb1": "1 Bi at 3.59 Å, 4 Yb at 3.84 Å, 4 P at 3.95 Å and 4 Rb at 4.21 Å", "Rb2": "1 P at 3.73 Å, 4 Bi at 3.90 Å, 4 Yb at 4.18 Å and 4 Rb at 4.21 Å", "Yb": "2 P at 2.86 Å (127° apart), 2 Bi at 3.16 Å, 4 Yb at 3.62 Å and 2 Rb at 3.84 Å", "Bi": "4 Yb at 3.16 Å and 5 Rb (1 at 3.59 and 4 at 3.90 Å)", "P": "4 Yb at 2.86 Å and 5 Rb (1 at 3.73 and 4 at 3.95 Å)"}, "lowest_mixture_of_other_formulas": [{"formula": "Yb4P3", "space_group": "I-43d", "share_of_atoms": 0.389, "formation_energy_eV_per_atom": -1.558, "structure_is_by_analogy": true}, {"formula": "RbYbBi", "space_group": "P4/nmm", "share_of_atoms": 0.333, "formation_energy_eV_per_atom": -0.801, "structure_is_from": "OQMD"}, {"formula": "Rb3Bi", "space_group": "Fm-3m", "share_of_atoms": 0.222, "formation_energy_eV_per_atom": -0.48, "structure_is_from": "the Materials Project"}, {"formula": "Rb", "share_of_atoms": 0.056}], "energy_above_that_mixture_meV_per_atom": 122}, "notes_on_the_results": {"notes": ["The values with spin–orbit coupling rest on a further run, with no atom moved. All the others leave it out. In our tests on four compounds of Pb, formation energies lay 0.12 eV per atom below measured enthalpies on average without the coupling, and 0.03 below with it. The states vary steeply with energy near the Fermi level, so their average can be far from the density at that level itself.", "With a gap as narrow as this crystal's, r²SCAN+rVV10 can put the wrong valley lowest, as it does in Ge.", "No moments survive from a start with parallel spins.", "The band gap is direct, at M. The valence bands are as high at a point near k = (0.33, 0, 0.5), to within 0.01 eV. The conduction bands are as low at Γ, to within 0.01 eV. r²SCAN puts ytterbium's filled 4f states too high, so the real gap may be much wider than r²SCAN's. Here k is in the reciprocal axes of the conventional cell.", "With spin–orbit coupling it has no gap, as the valence and conduction bands touch."]}, "run_times": {"relaxation_and_ground_state": ["The learned potential PET-MAD, first guess at the structure, which DFT may not use (6 atoms): 11 s on 4 vCPUs (AMD EPYC).", "r²SCAN+rVV10 single point, 5 runs (6 atoms): from 10 s (36 k-points, spin-polarised) to 23 s (256 k-points) on 4 vCPUs, summing to 84 s.", "r²SCAN+rVV10 relaxation, 2 runs (6 atoms): 30 s (192 k-points, 3 steps) and 39 s (72 k-points, 6 steps) on 4 vCPUs (Intel Xeon).", "r²SCAN+rVV10 single point with band energies, 2 runs (6 atoms, 100 k-points): 28 s (bands at 23 k-points) and 49 s (bands at 65 k-points) on 4 vCPUs (Intel Xeon).", "r²SCAN+rVV10+SOC single point with band energies (6 atoms, 75 k-points, bands at 11 k-points): 10 s on 16 vCPUs (AMD EPYC).", "r²SCAN+rVV10+SOC single point with density of states (6 atoms, 108 k-points, 864-point k-mesh for the density of states): 30 s on 16 vCPUs (Intel Xeon).", "Together these used 27 vCPU-minutes."]}}